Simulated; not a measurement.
{"formula": "Ba3Cr2SbO9", "space_group": "Ama2", "property": "refractive index and optical absorption", "method": {"name": "r²SCAN+U by independent particles, moved to HSE06's gap, without excitons, local fields, phonons or spin–orbit coupling", "program": "dft", "known_error": "We have no test on magnets, and in our tests on 54 other crystals with direct gaps over 1.2 eV, it missed the refractive index measured below the gap by 3% on average."}, "notes": ["HSE06 can hold up moments and open a false gap in a compound that is really a metal, as many with one d electron or a mixed valence are.", "The onsets share the error of HSE06's gap. In our tests on 44 magnetic insulators of 3d metals, HSE06 missed the measured gap, mostly an edge of absorption, by 0.7 eV on average, and was usually too wide.", "Coordinates of k are in the reciprocal axes of the conventional cell.", "The remaining notes are on the crystal's structure and ground state.", "The crystal's structure is within 0.1 Å of space group P6_3/mmc.", "In our tests on oxides, the gap in r²SCAN with a U missed measured ones by 0.5 eV on average, and was about as often too wide as too narrow.", "r²SCAN+U can choose the wrong magnetic order, or give one to a crystal that really has none.", "With a U, an order of the d orbitals can distort a crystal far more than it really does."], "caution": "Some of these results are doubtful; see the notes after them.", "structure": {"cell": {"a": 14.053, "b": 9.942, "c": 5.72}, "sites": [["Ba", "4b", 0.25, 0.0016, 0], ["Ba", "8c", 0.0959, 0.1669, 0.4965], ["Cr", "8c", 0.1588, 0.3344, 0.999], ["Sb", "4a", 0, 0, 0.9971], ["O", "4b", 0.25, 0.2602, 0.2181], ["O", "4b", 0.25, 0.2628, 0.7838], ["O", "4b", 0.25, 0.4808, 0.9973], ["O", "8c", 0.0804, 0.4174, 0.2478], ["O", "8c", 0.081, 0.1635, 0.9962], ["O", "8c", 0.0811, 0.4182, 0.7425]], "relaxed_in": "r²SCAN+U (U = 1 eV on Cr)", "starting_structure": "a guess, made by putting other elements into another crystal's structure, and relaxing or resizing it with learned potentials"}, "values": {"refractive_index_at_long_wavelengths": 2.52, "electronic_permittivity": 6.37, "refractive_index_at_589_nm": 1.87, "refractive_index_at_589_nm_by_polarisation": {"along a": 1.43, "along b": 2.07, "along c": 2.05}, "birefringence_at_long_wavelengths": 0.426, "birefringence_at_589_nm": 0.64, "abbe_number": null, "onset_of_direct_absorption_at_1_per_μm_eV": 1.09, "onset_above_band_gap_eV": 0.05, "onset_of_direct_absorption_at_10_per_μm_eV": 1.17, "direct_absorption_at_589_nm_per_μm": 1.9, "efficiency_of_an_ideal_solar_cell_0.5_μm_thick_by_direct_absorption_percent": 28.8}, "ground_state": {"method": "r²SCAN+U", "program": "dft", "energy_above_hull_meV_per_atom": 7, "magnetic_order": "ferromagnetic"}, "notes_on_the_results": {"notes": ["Every transition is moved up by 0.87 eV, which makes the least direct gap 1.09 eV, as in HSE06. The band gap in HSE06 is 1.04 eV, and without phonons nothing is absorbed between the two.", "The transition across r²SCAN+U's least direct gap, at a point near k = (0.46, 0.59, 0.18), is weak: its Kane energy 2|p|²/m is 0.03 eV, as a mean over polarisations (0.00 along a, 0.03 along b and 0.07 along c). No transition at that point up to 3.0 eV higher has a mean Kane energy of 1 eV. But absorption is strong just above that gap, so the transition across the least direct gap doesn't describe the edge.", "The polarisations' onsets lie close together: their spread, from where one reaches 1 per μm to where all do, is 0.03 eV.", "Up to 8 eV, the mean ε₂, smoothed by 0.1 eV, has peaks of 8.1 at 1.3 eV, 0.73 at 2.5 eV and 4.2 at 5.8 eV.", "Light of 589 nm lies above the direct gap, so the index there is the real part of a complex one, which we haven't tested and which can change fast with the wavelength. The mean index rises by 0.4401 from 656 to 486 nm, for an Abbe number of 2.0, which doesn't count, since the crystal absorbs at or near those wavelengths.", "Sunlight (AM1.5G) offers 46.3 mA/cm² above the band gap of 1.04 eV, of which a film 500 nm thick on a mirror, with no reflection at its front, absorbs 42.1. With only the radiative loss of a perfect absorber with that gap, a film's efficiency would be 28.8%. That is as uncertain as the absorption near the edge.", "The shift exceeds the gap that it corrects, so the strength of the absorption near the edge is uncertain. Where that absorption is strong, the index is uncertain too, even at long wavelengths. In a magnet one shift for all transitions is crude, and those within an ion's own shell, which colour many such crystals, are missing. If p, d or f levels of Sb form a band edge, spin–orbit coupling mixes them, which can brighten a weak or forbidden transition, though not one that parity forbids.", "The remaining notes are on the crystal's structure and ground state.", "The crystal's relaxation began in space group P6_3/mmc with 30 atoms in the primitive cell, and didn't keep that symmetry."]}, "run_times": {"this_property": ["HSE06 single point with band energies (30 atoms, 32 k-points, bands at 3 k-points, spin-polarised): 3.4 min on 16 vCPUs (AMD EPYC).", "r²SCAN+U single point with independent-particle optics (30 atoms, 147 k-points, 269 bands, k·p interpolation between the k-points, spin-polarised): 3.2 min on 16 vCPUs (AMD EPYC).", "r²SCAN+U single point with independent-particle optics (30 atoms, 147 k-points, 1 k-point for the optics, 85 empty bands, spin-polarised): 2.4 min on 16 vCPUs (AMD EPYC).", "Together these used 2.4 vCPU-hours."]}}